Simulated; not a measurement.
{"formula": "ScRuRh2B", "space_group": "P4/mmm", "property": "orbital make-up of the electronic states", "method": {"name": "r²SCAN, with Löwdin's projections of the states", "program": "our DFT code", "known_error": "In our tests on 61 crystals, our DFT code and VASP agreed within 0.05 eV on a centre and 1 point on a share nine times in ten, but another choice of orbitals often changes a share by 10 to 60% of itself, and typically moves a centre by 0.1 eV, or by 0.3 for an early metal's d and 0.7 for a metal's p."}, "notes": ["Our DFT code projects the states on free atoms' orbitals, made orthogonal by Löwdin's method, and our own script averages over energy, so counts and shares are approximate.", "A shell's centre is the mean energy of the middle 80% of its filled states, over all its element's atoms, and its marks are the means around their 10% and 90% points. Its count includes its share of the bonds, so a formally empty shell has one too.", "Energies are from the Fermi level, and states are counted down to −12 eV, or −17 for Sc 3d and B 2p. A shell may have gaps between its marks, so its centre is a mean and needn't be a level. Weight in a distant band can pull a mark far out, and the centre too.", "Densities of states are of both spins, and are converged to about 5%, except beside narrow peaks and in dips. Those at the Fermi level are averaged over about 0.1 eV, so beside a steep edge they take in its tail.", "The rest of the states lies in shells that aren't named, such as most elements' outer s, or in no orbital, as between the atoms. Most metals' empty p shells aren't projected on, so their neighbours' counts and shares take in part of that weight.", "The d shell of Sc is wide enough to take in part of the neighbours' states, so its weight in the filled states and at the Fermi level can be too high."], "structure": {"cell": {"a": 4.071, "c": 4.13}, "sites": [["Sc", "1a", 0, 0, 0], ["Ru", "1c", 0.5, 0.5, 0], ["Rh", "2e", 0, 0.5, 0.5], ["B", "1d", 0.5, 0.5, 0.5]], "relaxed_in": "r²SCAN", "starting_structure": "a calculated one from the Alexandria database"}, "values": {"filled_shells": {"Sc 3d": {"electrons_per_atom": 1.7, "centre_eV": -2.14, "lower_mark_eV": -4.3, "upper_mark_eV": -0.5}, "Ru 4d": {"electrons_per_atom": 7.3, "centre_eV": -2.18, "lower_mark_eV": -5.0, "upper_mark_eV": -0.6}, "Rh 4d": {"electrons_per_atom": 8.2, "centre_eV": -2.89, "lower_mark_eV": -5.3, "upper_mark_eV": -1.0}, "B 2p": {"electrons_per_atom": 2.4, "centre_eV": -4.44, "lower_mark_eV": -6.4, "upper_mark_eV": -1.2}}, "states_at_the_fermi_level_per_eV_per_atom": 0.45, "mean_states_per_eV_per_atom_in_ranges_from_the_fermi_level": {"−1.5 to 0 eV": 1.02, "−0.3 to 0 eV": 0.48, "0 to 0.3 eV": 0.52, "0 to 1.5 eV": 0.28}, "shares_at_the_fermi_level_percent": {"Rh 4d": 48, "Ru 4d": 39, "Sc 3d": 4, "B 2p": 1, "the rest": 8}, "states_at_the_fermi_level_per_eV_per_atom_of_its_element": {"Sc 3d": 0.089, "Ru 4d": 0.86, "Rh 4d": 0.54, "B 2p": 0.032}}, "ground_state": {"method": "r²SCAN", "program": "our DFT code", "energy_above_hull_meV_per_atom": 86, "magnetic_order": "none"}, "notes_on_the_results": {"notes": ["Within 1.5 eV of the Fermi level the density of states, per eV and atom and averaged over about 0.1 eV, is highest (1.42) at −0.90 eV. Within 1.5 eV of the Fermi level it is lowest (0.020) at +1.10 eV."]}, "run_times": {"this_property": ["Our DFT code, r²SCAN single point with density of states (5 atoms, 9×9×9 k-mesh, 16×16×16 k-mesh for the density of states): 26 s on 4 vCPUs (AMD EPYC)."]}}